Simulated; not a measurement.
{"formula": "Pb2NbO2(SeO3)2Cl", "space_group": "P2_1", "property": "relaxed structure and ground state", "method": {"name": "RPBE", "program": "dft", "in_general": "The crystal is relaxed with density functional theory in a plane-wave PAW code, using RPBE, a GGA functional, with spin. DFT starts from a learned potential's guess (PET-MAD or PET-OMat) where that lies near the starting structure, and from the starting structure too where the guess goes far. A few collinear magnetic orders are tried wherever a moment survives, and the relaxation keeps the starting symmetry unless such an order lowers it. All this is at 0 K, for perfectly ordered crystals, without zero-point energy, spin–orbit coupling, a Hubbard U or long-range dispersion forces.", "caveats": ["Spin–orbit coupling, which is left out, may narrow this gap. In our tests on 186 insulators with lead, pooled over methods from PBE and r²SCAN to hybrids and G₀W₀, it took 0.3 eV off the gap in the median, and up to 1.4."]}, "values": {"volume_Å3_per_atom": 19.49, "density_g_per_cm3": 5.04, "formation_energy_eV_per_atom": -1.327, "band_gap_eV": 2.52, "least_direct_gap_eV": 2.56, "magnetic_order": "none"}, "structure": {"cell": {"a": 9.449, "b": 5.599, "c": 11.268, "beta": 113.73}, "sites": [["Pb", "2a", 0.1831, 0.0993, 0.2068], ["Pb", "2a", 0.3359, 0.5, 0.535], ["Nb", "2a", 0.3468, 0.4782, 0.9256], ["Se", "2a", 0.1149, 0.9757, 0.7899], ["Se", "2a", 0.4752, 0.5029, 0.2659], ["Cl", "2a", 0.1783, 1.0094, 0.4595], ["O", "2a", 0.0806, 0.468, 0.2547], ["O", "2a", 0.1642, 0.2245, 0.8919], ["O", "2a", 0.1694, 0.7385, 0.9012], ["O", "2a", 0.318, 0.445, 0.1239], ["O", "2a", 0.3287, 0.5037, 0.7624], ["O", "2a", 0.4294, 0.7583, 0.3279], ["O", "2a", 0.4313, 0.2856, 0.3612], ["O", "2a", 0.4967, 0.2162, 0.9864]], "relaxed_in": "RPBE", "starting_structure": "a measured one from the Crystallography Open Database", "before_relaxation": {"space_group": "P2_1", "cell": {"a": 8.511, "b": 5.415, "c": 10.73, "beta": 111.75}, "sites": [["Pb", "2a", 0.1832, 0, 0.1984], ["Pb", "2a", 0.3039, 0.458, 0.5168], ["Nb", "2a", 0.341, 0.4547, 0.9334], ["Se", "2a", 0.1165, 0.9561, 0.7982], ["Se", "2a", 0.4852, 0.449, 0.2735], ["Cl", "2a", 0.1339, 0.9346, 0.4528], ["O", "2a", 0.0914, 0.4043, 0.267], ["O", "2a", 0.1236, 0.2253, 0.8846], ["O", "2a", 0.174, 0.7423, 0.9293], ["O", "2a", 0.3194, 0.3875, 0.1291], ["O", "2a", 0.3281, 0.5164, 0.7678], ["O", "2a", 0.4209, 0.701, 0.3358], ["O", "2a", 0.44, 0.2256, 0.3682], ["O", "2a", 0.4679, 0.1475, 0.9633]]}}, "measured": ["Measured at an unlisted temperature: a = 8.511 Å, b = 5.415 Å, c = 10.730 Å and β = 111.75° (Cao et al., Chemical Communications, 2013; COD 7109946). The relaxed volume is 18.8% larger. In the measured cell, the relaxed fractional coordinates put the farthest atom 0.40 Å from its measured place. One Nb atom's 6 nearest O in the measured crystal lie at a mean of 2.01 Å, and in the relaxed one the same atoms lie at a mean of 2.06 Å. One Se atom's 3 nearest O in the measured crystal lie at a mean of 1.70 Å, and in the relaxed one the same atoms lie at a mean of 1.74 Å. Either the calculation or the measurement may be at fault, since published coordinates are often much less sure than the cell."], "notes_on_the_results": {"notes": ["Relaxed Pb₂NbO₂(SeO₃)₂Cl: space group P2_1, 28 atoms in the primitive cell, 19.49 Å³ per atom, 5.04 g/cm³", "Neighbours: Pb1 has 4 O at 2.43 to 2.89 Å and 1 Cl at 2.91 Å [1 more O at 3.15 Å]. Pb2 has 4 O (1 at 2.53, 2 at 2.59 and 1 at 2.74 Å) and 2 Cl at 3.08 and 3.17 Å [2 more O at 3.11 to 3.16 Å]. Nb has 6 O at 1.78 to 2.36 Å [NbO₆ octahedron, uneven bonds, angles 74 to 102°]. Se1 and Se2 have 3 O at 1.71 to 1.78 Å [SeO₃ trigonal pyramid]. Cl has 3 Pb (1 at 2.91, 1 at 3.08 and 1 at 3.17 Å). O1 has 1 Se at 1.71 Å and 1 Pb at 2.43 Å (Se–O–Pb 116°). O2 and O3 have 1 Se at 1.75 to 1.76 Å and 1 Nb at 2.15 Å (Se–O–Nb 126 to 129°). O4 has 1 Se at 1.72 Å, 1 Nb at 2.36 Å (Se–O–Nb 119°) and 1 Pb at 2.68 Å. O5 has 1 Nb at 1.78 Å and 1 Pb at 2.59 Å (Nb–O–Pb 172°). O6 has 1 Se at 1.72 Å and 2 Pb at 2.53 and 2.89 Å. O7 has 1 Se at 1.78 Å and 3 Pb (1 at 2.52, 1 at 2.59 and 1 at 2.74 Å). O8 has 2 Nb at 1.94 and 1.96 Å (171° apart). The shortest Nb–Nb distance is 3.89 Å.", "DFT ends in this structure from a learned potential's guess, which lay near the starting structure.", "Formation energy: −1.327 eV per atom, from fcc Pb (space group Fm-3m), bcc Nb (space group Im-3m), trigonal Se (space group P3_121), Cl₂ molecules and O₂ molecules.", "Magnetism: no moments survive from a start with parallel spins.", "Band gap (RPBE): 2.52 eV, indirect, from a point near k = (0.04, 0.34, −0.51) to Γ. The least direct gap is 2.56 eV, at Γ. Spin–orbit coupling, which is left out, may narrow this gap. In our tests on 186 insulators with lead, pooled over methods from PBE and r²SCAN to hybrids and G₀W₀, it took 0.3 eV off the gap in the median, and up to 1.4. Here k is in the reciprocal axes of the conventional cell."]}, "run_times": {"this_calculation": ["The learned potential PET-MAD, first guess at the structure, which DFT may not use (28 atoms): 14 s on 4 vCPUs (AMD EPYC).", "RPBE single point (28 atoms, 24 k-points, spin-polarised): 31 s on 4 vCPUs (AMD EPYC).", "RPBE relaxation, 3 runs (28 atoms): from 19 s (24 k-points, 12 steps) to 42 s (80 k-points, 2 steps) on 16 vCPUs, summing to 1.7 min.", "RPBE single point with band energies, 2 runs (28 atoms, 24 k-points): 29 s (bands at 31 k-points) and 32 s (bands at 56 k-points) on 16 vCPUs.", "RPBE single point with band energies (28 atoms, 24 k-points, bands at 15 k-points): 24 s on 4 vCPUs (AMD EPYC).", "Together these used 48 vCPU-minutes."]}}